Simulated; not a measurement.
{"material": "amorphous SiO₂/largely crystalline HfO₂ with an oxide layer of 75% Dy and 25% Tl", "family": "dipole layers between amorphous silica and largely crystalline hafnia", "design": {"dopant": "Tl", "codopant": "Dy", "share": 75}, "added_cations_1e14_per_cm2": {"Dy": 5.44, "Tl": 1.81}, "method": "Learned potentials made this structure. NEP89 quenched the two films, and PET-MAD relaxed them, and then, with every mass set to 25 u, melted the middle of the stack at 5000 K, held it at 3200 K for 4.5 ps, cooled it to 1400 K in 9 ps and then to 100 K, and relaxed it. r²SCAN in our DFT code at 500 eV (PAW, Γ point, dipole correction) then relaxed it for up to 12 steps, towards 0.12 eV/Å. Atoms tagged 0 stayed where the potentials put them, and those tagged 2 moved as one body. The undoped stacks' and crystalline oxides' values were calculated beforehand in our DFT code, with the same PAW files. A threshold shift is the vacuum step of a blank, which is the same stack with a layer of HfO₂, less this stack's. The learned potential is poor for open 4f shells, so it melted Y in place of Dy, and only the DFT relaxation tells the two apart. There Dy is trivalent, with its 4f electrons held in the core, so their levels are left out of the gap.", "check_against_measurements": "This method missed its check: for six elements, differences between mean shifts were 0.32 V off, where 0.25 was allowed and predicting no change gives 0.44. That supports a large change's direction, and not its size. The other quantities are unchecked. Measured with Dy alone, in other stacks: about −0.25 V from a 1 nm cap, of which an unknown share reached the interface (Van Elshocht et al., Journal of Vacuum Science and Technology B 27, 209, 2009). No measured shift was compared for Tl.", "limits": "There is no silicon channel, gate metal or fixed charge, and the layer was put at the interface by hand. The potentials have no explicit long-range electrostatics. PET-MAD's energies favour large dipoles more than r²SCAN's do, so it probably exaggerates differences between layers. The slab's free faces can set its gap. The melt's height is fixed by an assumed volume for each oxide, which the added thickness mostly repeats.", "note": "This is one small glass. Its step scatters from glass to glass by 0.6 to 1.2 V, depending on the layer, so only the mean of many is a prediction. A state's shares are as our DFT code divides it among the atoms, and another division would give other shares.", "caution": "Some of these results are doubtful; see the notes after them.", "zero_of_the_shifts": "The blank only adds HfO₂ to HfO₂, which should shift nothing, yet its vacuum step lies 0.26 ± 0.05 V from that of the stack with no layer, for an unknown cause. So the zero of these shifts is unsure by about that much, and those from the blank were mostly more negative than the measured ones.", "threshold_shift_of_all_cells_V": {"mean": -0.504, "standard_error": 0.078, "cells": 124, "mean_from_the_stack_with_no_layer": -0.222}, "r2SCAN": {"vacuum_step_hafnia_less_silica_eV": 0.504, "slab_gap_eV": 3.611, "highest_filled_state_shares": {"O": 0.93, "Si": 0.0, "Hf": 0.02, "Tl": 0.0, "Dy": 0.05}, "lowest_empty_state_shares": {"O": 0.38, "Si": 0.01, "Hf": 0.04, "Tl": 0.39, "Dy": 0.18}, "threshold_shift_V": -0.958, "largest_force_left_eV_per_angstrom": 0.069, "dopants": {"Dy": {"effective_coordination_number": 5.15, "oxygen_bond_angstrom": 2.245, "share_of_its_oxygens_on_Si": 0.19, "share_of_its_oxygens_on_Hf": 0.77}, "Tl": {"effective_coordination_number": 2.87, "oxygen_bond_angstrom": 2.638, "share_of_its_oxygens_on_Si": 0.71, "share_of_its_oxygens_on_Hf": 0.57}}, "Si_O_Si_bridges": 45, "oxygens_on_one_Si": 7, "O_O_bonds": 0}, "structure_from_the_learned_potentials": {"cell_angstrom": [10.5, 10.5, 30.0], "elements": "O O Si Si Si O O O Si O O Si O O Si O Si O Si Si O O O O O Si O Si O O O O Si O Si Si O O Si O O O O Si O O O O O O Si O O Si O O O O O O Si O Si O Si Si O O O Si Si O O O O O O O Hf O O Hf O Hf O Hf Hf O Hf O Hf Hf O O Hf O O O Hf O O O O O O Hf O O Hf O O Hf O O Hf O Hf O Hf O Hf Hf Hf O Hf O Hf O O O Hf O O O O O O O O O Hf O O Hf Tl O O Dy Dy O O Dy O Dy O Dy Dy O O O O Tl", "tags": "111000111001100110111010000111100000001000100111101011110011111010111000221111211121221112211211222122211221112111112111122122111212121122111112111111111111111111", "positions_angstrom": [[5.691, 0.092, 13.985], [9.447, 0.638, 11.157], [0.899, 6.447, 11.278], [5.177, 0.056, 7.196], [10.236, 8.836, 7.582], [8.065, 0.122, 8.895], [5.135, 5.185, 12.94], [1.568, 10.425, 10.746], [6.481, 1.52, 14.088], [1.141, 4.42, 7.976], [4.697, 5.555, 6.016], [1.689, 3.374, 11.984], [8.029, 1.342, 13.613], [2.021, 5.082, 5.611], [1.091, 3.98, 6.409], [5.873, 6.951, 15.568], [4.862, 9.468, 13.084], [6.965, 6.523, 7.159], [9.06, 10.0, 10.084], [4.823, 4.906, 9.792], [1.087, 6.37, 9.68], [5.476, 10.496, 8.759], [8.118, 6.672, 9.579], [4.266, 1.364, 6.797], [8.49, 2.088, 7.166], [3.159, 6.142, 6.141], [2.283, 10.496, 5.826], [4.729, 10.293, 10.193], [1.27, 4.981, 11.887], [1.67, 2.615, 10.524], [5.211, 6.283, 10.556], [9.384, 10.019, 6.786], [2.674, 8.983, 6.339], [4.204, 9.258, 6.917], [2.622, 1.268, 6.809], [8.585, 3.684, 6.823], [8.774, 4.814, 8.003], [2.877, 6.382, 7.729], [2.262, 1.205, 9.979], [6.706, 0.15, 6.59], [2.934, 7.616, 5.458], [1.292, 8.655, 7.171], [1.782, 7.764, 11.745], [8.154, 0.487, 7.317], [1.854, 2.555, 6.231], [8.317, 8.83, 10.962], [3.212, 4.776, 9.692], [9.918, 3.358, 18.844], [5.268, 3.698, 10.781], [9.471, 7.399, 7.389], [4.828, 3.653, 12.349], [7.084, 4.106, 6.232], [7.349, 6.528, 12.069], [2.491, 9.186, 11.265], [3.832, 1.16, 10.364], [5.537, 10.083, 11.558], [10.009, 3.853, 5.976], [5.543, 4.683, 8.379], [3.216, 9.676, 12.645], [9.852, 6.739, 11.633], [8.409, 7.233, 11.055], [5.232, 7.886, 12.698], [4.672, 7.948, 15.905], [2.164, 1.002, 8.369], [5.713, 6.508, 12.103], [2.068, 5.464, 8.792], [0.285, 9.723, 13.539], [3.638, 9.03, 10.117], [5.763, 2.551, 13.003], [8.352, 6.4, 8.022], [6.032, 5.204, 6.906], [10.206, 9.215, 9.163], [9.416, 3.279, 22.898], [1.91, 10.14, 22.279], [10.398, 0.498, 18.593], [1.869, 6.856, 18.685], [8.202, 8.992, 17.01], [0.716, 8.767, 16.472], [3.352, 8.54, 22.728], [7.559, 4.618, 17.294], [7.61, 4.587, 20.994], [9.765, 10.207, 16.854], [9.994, 8.623, 24.542], [5.829, 3.578, 21.325], [1.94, 1.545, 24.204], [3.121, 1.503, 22.541], [10.0, 0.948, 13.392], [5.03, 5.615, 21.662], [6.119, 3.158, 17.298], [4.169, 3.322, 22.694], [8.727, 1.36, 22.693], [0.816, 10.453, 20.435], [2.945, 8.099, 20.829], [6.851, 4.696, 23.438], [5.971, 10.422, 21.59], [2.534, 10.449, 19.115], [9.806, 6.973, 22.657], [7.253, 7.686, 24.469], [5.978, 6.56, 23.517], [2.129, 3.028, 18.653], [9.921, 10.115, 22.402], [1.545, 3.495, 22.404], [2.021, 8.591, 24.358], [7.535, 0.229, 20.143], [4.544, 6.523, 19.057], [0.667, 6.866, 24.118], [1.764, 6.755, 22.419], [9.983, 1.67, 20.931], [8.478, 4.933, 19.164], [2.294, 4.998, 20.509], [1.933, 4.97, 24.427], [3.621, 1.71, 19.228], [9.811, 6.26, 18.335], [5.132, 1.396, 17.966], [8.648, 1.681, 19.272], [2.084, 1.745, 20.803], [8.76, 5.183, 22.659], [0.181, 8.625, 20.22], [0.881, 3.435, 20.386], [0.621, 2.564, 12.868], [0.949, 6.846, 20.464], [3.064, 5.116, 22.718], [0.552, 3.328, 24.098], [9.451, 6.394, 15.725], [8.423, 8.483, 23.064], [9.936, 1.363, 24.386], [5.875, 7.139, 20.437], [10.15, 5.141, 20.82], [4.697, 1.379, 20.897], [7.42, 10.276, 23.062], [3.289, 5.043, 18.6], [9.957, 5.154, 24.439], [7.14, 3.012, 19.192], [5.437, 8.331, 22.28], [7.458, 6.993, 21.97], [6.9, 2.008, 22.068], [3.982, 6.706, 23.779], [4.348, 10.464, 22.966], [5.506, 9.114, 19.875], [10.261, 1.137, 15.508], [0.612, 6.687, 16.809], [8.144, 1.083, 17.459], [4.54, 3.657, 19.649], [0.728, 10.213, 23.992], [8.098, 2.653, 10.824], [1.722, 4.969, 17.038], [4.123, 8.829, 14.627], [0.893, 2.87, 16.762], [1.844, 8.537, 14.448], [3.32, 7.208, 16.459], [3.232, 3.432, 12.566], [3.102, 4.981, 15.263], [5.035, 8.964, 17.121], [7.656, 6.834, 16.82], [2.247, 3.088, 15.297], [6.559, 10.121, 18.086], [3.416, 8.455, 18.658], [1.475, 6.45, 14.735], [6.343, 2.276, 15.511], [7.293, 6.671, 19.13], [4.49, 4.318, 17.028], [9.305, 4.976, 13.912]]}, "structure_after_r2SCAN": {"cell_angstrom": [10.5, 10.5, 30.0], "elements": "O O Si Si Si O O O Si O O Si O O Si O Si O Si Si O O O O O Si O Si O O O O Si O Si Si O O Si O O O O Si O O O O O O Si O O Si O O O O O O Si O Si O Si Si O O O Si Si O O O O O O O Hf O O Hf O Hf O Hf Hf O Hf O Hf Hf O O Hf O O O Hf O O O O O O Hf O O Hf O O Hf O O Hf O Hf O Hf O Hf Hf Hf O Hf O Hf O O O Hf O O O O O O O O O Hf O O Hf Tl O O Dy Dy O O Dy O Dy O Dy Dy O O O O Tl", "tags": "111000111001100110111010000111100000001000100111101011110011111010111000221111211121221112211211222122211221112111112111122122111212121122111112111111111111111111", "positions_angstrom": [[5.77, 0.098, 13.936], [9.466, 0.64, 11.123], [0.907, 6.467, 11.263], [5.177, 0.056, 7.196], [10.236, 8.836, 7.582], [8.065, 0.122, 8.895], [5.092, 5.186, 12.875], [1.568, 10.46, 10.742], [6.534, 1.537, 14.022], [1.141, 4.42, 7.976], [4.697, 5.555, 6.016], [1.691, 3.385, 11.929], [8.066, 1.385, 13.48], [2.021, 5.082, 5.611], [1.091, 3.98, 6.409], [5.823, 6.75, 15.154], [4.885, 9.506, 13.04], [6.965, 6.523, 7.159], [9.054, 10.001, 10.074], [4.829, 4.913, 9.787], [1.079, 6.377, 9.663], [5.476, 10.496, 8.759], [8.127, 6.673, 9.579], [4.266, 1.364, 6.797], [8.49, 2.088, 7.166], [3.159, 6.142, 6.141], [2.283, 10.496, 5.826], [4.724, 10.316, 10.182], [1.301, 5.0, 11.859], [1.682, 2.658, 10.453], [5.236, 6.289, 10.527], [9.384, 10.019, 6.786], [2.674, 8.983, 6.339], [4.204, 9.258, 6.917], [2.622, 1.268, 6.809], [8.585, 3.684, 6.823], [8.774, 4.814, 8.003], [2.877, 6.382, 7.729], [2.268, 1.23, 9.97], [6.706, 0.15, 6.59], [2.934, 7.616, 5.458], [1.292, 8.655, 7.171], [1.808, 7.776, 11.717], [8.154, 0.487, 7.317], [1.854, 2.555, 6.231], [8.313, 8.835, 10.956], [3.217, 4.79, 9.689], [9.992, 3.284, 18.591], [5.283, 3.685, 10.738], [9.471, 7.399, 7.389], [4.831, 3.646, 12.296], [7.084, 4.106, 6.232], [7.35, 6.539, 12.072], [2.491, 9.217, 11.252], [3.838, 1.19, 10.348], [5.553, 10.124, 11.529], [10.009, 3.853, 5.976], [5.543, 4.683, 8.379], [3.231, 9.729, 12.607], [9.863, 6.757, 11.62], [8.41, 7.238, 11.057], [5.207, 7.919, 12.596], [4.727, 7.798, 15.652], [2.164, 1.002, 8.369], [5.713, 6.52, 12.087], [2.068, 5.464, 8.792], [0.315, 9.668, 13.435], [3.627, 9.064, 10.093], [5.757, 2.556, 12.968], [8.352, 6.4, 8.022], [6.032, 5.204, 6.906], [10.206, 9.215, 9.163], [9.594, 3.155, 22.648], [2.088, 10.015, 22.029], [10.522, 0.385, 18.375], [2.087, 6.778, 18.467], [8.28, 8.886, 16.791], [0.797, 8.69, 16.331], [3.531, 8.416, 22.478], [7.501, 4.603, 17.222], [7.758, 4.474, 20.714], [9.821, 10.121, 16.665], [10.173, 8.499, 24.293], [5.997, 3.42, 21.032], [2.119, 1.42, 23.954], [3.3, 1.379, 22.291], [10.04, 0.905, 13.285], [5.194, 5.468, 21.39], [6.07, 3.131, 17.225], [4.348, 3.197, 22.444], [8.906, 1.236, 22.444], [0.953, 10.339, 20.219], [3.325, 7.932, 20.594], [7.03, 4.571, 23.189], [6.139, 10.31, 21.358], [2.664, 10.308, 18.894], [9.985, 6.849, 22.407], [7.432, 7.562, 24.219], [6.156, 6.435, 23.268], [2.225, 2.872, 18.395], [10.099, 9.99, 22.153], [1.724, 3.371, 22.155], [2.2, 8.467, 24.108], [7.71, 0.085, 19.904], [4.74, 6.378, 18.745], [0.845, 6.742, 23.868], [1.942, 6.631, 22.169], [10.126, 1.572, 20.679], [8.595, 4.909, 18.952], [2.412, 4.856, 20.219], [2.112, 4.846, 24.177], [3.714, 1.563, 18.99], [10.159, 6.189, 18.526], [5.172, 1.229, 17.68], [8.758, 1.586, 19.049], [2.234, 1.622, 20.57], [8.939, 5.059, 22.409], [0.456, 8.491, 20.03], [0.997, 3.286, 20.167], [0.595, 2.557, 12.749], [1.014, 6.627, 20.193], [3.242, 4.992, 22.469], [0.731, 3.204, 23.849], [9.417, 6.271, 15.95], [8.602, 8.358, 22.814], [10.115, 1.238, 24.136], [5.972, 7.048, 20.219], [10.301, 4.916, 20.71], [4.864, 1.293, 20.631], [7.598, 10.152, 22.812], [3.389, 4.966, 18.343], [10.135, 5.029, 24.189], [7.172, 2.808, 19.029], [5.616, 8.207, 22.031], [7.623, 6.876, 21.709], [7.071, 1.883, 21.814], [4.161, 6.582, 23.529], [4.527, 10.34, 22.716], [5.646, 9.042, 19.631], [10.333, 1.089, 15.35], [0.691, 6.638, 16.759], [8.269, 0.972, 17.246], [4.709, 3.532, 19.239], [0.907, 10.088, 23.742], [8.158, 2.754, 10.986], [1.753, 4.891, 16.844], [4.175, 8.878, 14.551], [0.909, 2.78, 16.604], [1.873, 8.483, 14.374], [3.32, 7.157, 16.167], [3.234, 3.428, 12.501], [3.067, 4.91, 15.027], [5.36, 8.57, 16.938], [7.433, 6.816, 16.653], [2.163, 3.062, 15.033], [6.666, 10.044, 17.876], [3.594, 8.359, 18.469], [1.342, 6.4, 14.59], [6.441, 2.281, 15.439], [7.462, 6.67, 18.919], [4.47, 4.257, 16.701], [9.552, 5.029, 14.0]]}, "notes_on_the_results": {"known_limit": "Where our DFT code holds a lanthanide's 4f shell in the core, it uses pslibrary's PAW files with an added f projector. That projector was set by agreement with VASP, so a repeat in VASP isn't wholly independent. "}, "run_times": ["melt and quench of 2 cells with the learned potential PET-MAD, 64 runs (162 atoms): 2,609 to 7,715 s each on 4 vCPUs (AMD EPYC, Intel Xeon).", "r²SCAN relaxation in our DFT code, 124 runs (162 atoms): 99 to 851 s each on 16 vCPUs (AMD EPYC, Intel Xeon).", "HSE06 single point in our DFT code, 4 runs (162 atoms): 441 to 795 s each on 16 vCPUs (AMD EPYC, Intel Xeon)."]}